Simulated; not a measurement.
{"formula": "CaSnO3", "space_group": "Pnma", "property": "relaxed structure and ground state", "method": {"name": "r²SCAN+D4", "program": "dft", "in_general": "The crystal is relaxed with density functional theory in a plane-wave PAW code, using r²SCAN+D4, with spin. That is r²SCAN, a meta-GGA functional, with the D4 correction for dispersion forces. DFT starts from a learned potential's guess (PET-MAD or PET-OMat) where that lies near the starting structure, and from the starting structure too where the guess goes far. A few collinear magnetic orders are tried wherever a moment survives, and the relaxation keeps the starting symmetry unless such an order lowers it. All this is at 0 K, for perfectly ordered crystals, without zero-point energy, spin–orbit coupling or a Hubbard U. D4 adds an attraction between pairs of atoms, whose strength goes by their elements, their numbers of neighbours and their estimated charges, and a term for triples. For many elements the pairs' strength can change abruptly with the number of neighbours, which put steps of up to 40 meV per atom in the energies of their measured crystals as we scaled the cells. Such steps turned up with Be, Na, Mg, K, Ca, Cr, Mn, Fe, Co, Ni, Rb, Sr, Tc, Ru, Pd, In, Sn, Cs, Ba, Eu, Re, Os, Tl and Pb, though seldom with some of them. Smaller ones, of up to about 7 meV per atom, also turned up with some of the other elements, most often Mo and W."}, "notes": ["The dispersion term of r²SCAN+D4 can change abruptly with an atom's number of neighbours. As we scaled measured crystals' cells, this put steps of up to 25 meV per atom in the energies of some with Ca, and of up to 7 meV per atom in the energies of some with Sn. We didn't check this crystal or its elements' references for such a step. One could make its cell and energy wrong."], "structure": {"cell": {"a": 5.673, "b": 7.876, "c": 5.5}, "sites": [["Ca", "4c", 0.0536, 0.25, 0.4858], ["Sn", "4a", 0, 0, 0], ["O", "4c", 0.4612, 0.25, 0.6042], ["O", "8d", 0.201, 0.5545, 0.6975]], "relaxed_in": "r²SCAN+D4", "starting_structure": "a measured one from the Crystallography Open Database", "before_relaxation": {"space_group": "Pnma", "cell": {"a": 5.681, "b": 7.906, "c": 5.532}, "sites": [["Ca", "4c", 0.0509, 0.25, 0.4869], ["Sn", "4a", 0, 0, 0], ["O", "4c", 0.4615, 0.25, 0.5994], ["O", "8d", 0.2019, 0.5514, 0.6992]]}}, "values": {"volume_Å3_per_atom": 12.29, "density_g_per_cm3": 5.59, "formation_energy_eV_per_atom": -2.553, "band_gap_eV": 3.31, "least_direct_gap_eV": 3.44, "magnetic_order": "none"}, "measured": ["Measured at an unlisted temperature: a = 5.681 Å, b = 7.906 Å and c = 5.532 Å (Vegas et al., Acta Crystallographica B, 1986; COD 9015404). The relaxed volume is 1.1% smaller. In the measured cell, the relaxed fractional coordinates put every atom within 0.03 Å of its measured place."], "notes_on_the_results": {"notes": ["Relaxed CaSnO₃: space group Pnma, 20 atoms in the primitive cell, 12.29 Å³ per atom, 5.59 g/cm³", "Neighbours: Ca has 8 O at 2.32 to 2.79 Å [1 more O at 3.29 Å]. Sn has 6 O at 2.06 Å [SnO₆ octahedron]. O1 has 2 Sn at 2.06 Å (145° apart) and 2 Ca at 2.32 and 2.40 Å. O2 has 2 Sn at 2.06 Å (147° apart) and 3 Ca (1 at 2.34, 1 at 2.61 and 1 at 2.79 Å). The shortest Ca–Sn distance is 3.21 Å, Ca–Ca 3.84 Å and Sn–Sn 3.94 Å.", "Formation energy: −2.553 eV per atom, from fcc Ca (space group Fm-3m), grey Sn (space group Fd-3m) and O₂ molecules.", "Magnetism: no moments survive from a start with parallel spins.", "Band gap (r²SCAN+D4): 3.31 eV, indirect, from the zone-boundary point k = (0.5, 0, 0.5) to Γ. The least direct gap is 3.44 eV, at Γ. Here k is in the reciprocal axes of the conventional cell."]}, "run_times": {"this_calculation": ["r²SCAN+D4 single point, 2 runs (20 atoms): 30 s (150 k-points) and 34 s (36 k-points, spin-polarised) on 4 vCPUs (Intel Xeon).", "r²SCAN+D4 relaxation (20 atoms, 36 k-points, 5 steps): 15 s on 4 vCPUs (AMD EPYC).", "r²SCAN+D4 single point with band energies (20 atoms, 36 k-points, bands at 71 k-points): 25 s on 16 vCPUs (Intel Xeon).", "r²SCAN+D4 single point with band energies (20 atoms, 36 k-points, bands at 8 k-points): 14 s on 4 vCPUs (Intel Xeon).", "Together these used 13 vCPU-minutes."]}}